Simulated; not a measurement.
{"material": "amorphous Zn₅₈Si₃₀W₁₂ oxide", "nominal_atomic_percent": {"O": 60.63, "Si": 11.81, "W": 4.72, "Zn": 22.83}, "how_its_cells_were_made": "The learned potential PET-MAD-S 1.6 cooled 6 melts of about 101 atoms (starting temperature 3500 to 4000 K) at 78 to 87 K/ps, with its pressure corrected to DFT's, to 45% of their starting temperature, and then to 300 K in a few ps. VASP, in r²SCAN+rVV10 without spin, then relaxed each glass's atoms and volume at 0 K. Springs kept the hot anions from pairing. So fast a quench leaves more disorder than a real glass has, and the composition may really crystallise or unmix.", "cell": "Number 3 of 6. One cell's values scatter about the glass's.", "atoms_in_the_cell": {"O": 59, "Si": 12, "W": 4, "Zn": 23}, "structure": {"method": "A learned potential's quench, last relaxed in r²SCAN+rVV10 by our DFT code.", "cubic_cell_side_angstrom": 10.71, "positions_angstrom": {"O": [[2.71, 9.52, 0.5], [7.63, 1.38, 9.52], [10.07, 3.55, 5.34], [6.72, 10.06, 3.32], [8.06, 2.75, 7.32], [9.46, 5.39, 1.27], [0.56, 3.54, 10.66], [2.75, 8.8, 5.2], [4.99, 8.78, 1.77], [5.49, 5.11, 9.06], [7.91, 4.79, 9.41], [9.08, 8.58, 5.12], [0.86, 10.67, 6.19], [9.68, 6.92, 9.64], [2.68, 7.97, 2.7], [6.58, 4.94, 6.24], [4.93, 6.03, 3.12], [5.19, 2.29, 7.44], [9.55, 0.62, 7.77], [6.43, 7.47, 5.6], [0.1, 1.02, 0.59], [1.52, 2.43, 4.49], [8.86, 6.24, 6.01], [2.59, 5.24, 9.72], [5.05, 8.94, 8.81], [10.28, 8.77, 1.18], [7.13, 6.91, 8.01], [0.94, 2.16, 7.96], [3.78, 1.51, 5.37], [4.64, 3.34, 2.66], [2.18, 2.12, 1.74], [9.81, 1.24, 4.43], [6.51, 1.97, 4.83], [2.81, 2.59, 9.85], [3.75, 7.02, 0.5], [0.46, 8.23, 3.96], [1.16, 6.69, 0.67], [9.78, 6.23, 3.65], [4.56, 0.66, 2.36], [2.85, 4.95, 1.77], [2.67, 4.09, 7.42], [0.69, 9.19, 9.18], [1.73, 10.36, 3.21], [5.25, 1.89, 10.37], [8.49, 9.41, 9.66], [7.47, 7.09, 2.79], [4.0, 6.79, 6.76], [6.69, 7.12, 10.54], [3.38, 4.78, 4.55], [6.43, 10.48, 0.61], [2.9, 0.13, 8.15], [5.01, 10.08, 5.92], [6.99, 0.39, 7.14], [10.55, 3.0, 2.5], [7.83, 4.07, 3.67], [0.52, 6.65, 5.95], [0.12, 4.67, 8.44], [6.8, 4.92, 1.38], [7.32, 2.1, 1.4]], "Si": [[6.72, 1.36, 0.15], [1.93, 8.88, 3.82], [6.84, 6.0, 9.38], [5.7, 10.25, 2.13], [8.11, 1.24, 7.99], [3.47, 8.38, 1.36], [10.67, 2.59, 4.07], [3.92, 4.76, 3.0], [2.51, 5.9, 0.49], [0.67, 2.41, 1.18], [10.02, 7.22, 4.94], [7.32, 6.39, 6.48]], "W": [[1.59, 3.55, 8.89], [5.56, 1.09, 6.07], [8.1, 5.41, 2.45], [9.98, 8.57, 10.1]], "Zn": [[0.79, 0.1, 8.18], [6.45, 2.66, 2.93], [7.36, 8.54, 4.17], [2.82, 3.28, 5.64], [2.78, 10.57, 6.17], [4.97, 5.98, 5.15], [7.96, 3.5, 5.51], [10.21, 10.13, 4.9], [6.6, 8.99, 9.89], [5.79, 6.79, 1.53], [0.03, 6.94, 2.12], [1.02, 10.3, 1.35], [2.3, 7.1, 6.07], [2.89, 1.29, 3.42], [5.21, 8.42, 6.99], [4.08, 1.49, 8.86], [3.86, 5.55, 8.23], [9.71, 4.93, 10.08], [10.37, 5.02, 6.65], [3.95, 2.31, 1.03], [6.57, 3.71, 8.17], [3.37, 9.5, 9.41], [10.47, 1.68, 6.39]]}}, "density": {"method": "The volume that VASP's r²SCAN+rVV10 gave after the learned potential's quench.", "known_error": "It was 4% from the measured density (root mean square) in 45 oxide glasses and dense films.", "g_per_cm3": 4.76}, "thermal_conductivity": {"method": "Calculated by the harmonic theory of Allen and Feldman, in r²SCAN+rVV10 without spin, by our plane-wave PAW DFT code. That relaxed the cell's atoms again at its volume, to 0.003 eV/Å, and found its force constants by perturbation theory, at 500 eV and Γ. They were interpolated to 4×4×4 wavevectors, with the long-ranged forces of the Born charges. A mode's diffusivity sums its couplings to the others by the heat flux, and we gave that sum's delta function a Gaussian's standard deviation of 1.1 meV, which is four spacings of the lower half of the modes. The modes have Bose–Einstein statistics, and the structure is frozen at every temperature. Anharmonicity, the long free paths of sound waves, any electrons' heat and a film's interfaces are left out.", "known_error": "It usually reads low, and it failed its check on films. For about 55 bulk oxide glasses at room temperature, it gave a median 0.8 of the measured value, and 0.65 to 1.1 for eight in ten. About a quarter of those were measured as diffusivities, which we multiplied by our own heat capacities. For 19 oxide and nitride films the median was 0.8 too, but that range was 0.5 to 1.6, and it predicted the changes between one laboratory's films no better than assuming none. In–Zn and In–Ga–Zn oxides read 0.45 to 0.75, and no oxide of Hf or Zr could be checked. Other temperatures are nearly unchecked, and the cold values can be much lower still, as Si₃N₄'s was at 100 K.", "at_300_k_w_per_m_k": 0.669, "along_x_y_and_z_at_300_k_w_per_m_k": [0.656, 0.574, 0.776], "by_temperature_w_per_m_k": {"100 K": 0.395, "150 K": 0.509, "200 K": 0.582, "250 K": 0.632, "300 K": 0.669, "400 K": 0.716, "500 K": 0.745, "600 K": 0.763}}, "dielectric_response": {"method": "Perturbation theory in r²SCAN+rVV10 by our DFT code, on a shifted 2×2×2 mesh, with the ions' part from the harmonic modes at Γ. One soft mode can dominate that part in a cell.", "known_error": "These weren't themselves checked against measurements. In 356 oxide cells both constants were a median 2% above those of a method in VASP, whose static constant erred by about 25% against measured oxides. That one was 1.6 to 1.8 times too high for five of nine films with much La or Zr, and only 0.4 to 0.6 of the four highest measured constants, those of Nb₂O₅, SrTa₂O₆, LaLuO₃ and a bismuth borate.", "electronic_dielectric_constant": 3.3, "static_dielectric_constant": 10.3, "mean_born_charges_e": {"O": -1.86, "Si": 3.29, "W": 5.03, "Zn": 2.18}}, "run_times": ["r²SCAN+rVV10 relaxation, perturbation theory with a field and Allen–Feldman sums in our DFT code (98 atoms): 449 s on 16 vCPUs (AMD EPYC)."]}